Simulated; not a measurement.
{"formula": "Zr4GaSi", "space_group": "P4/mcc", "property": "optical response and colour of a metal", "method": {"name": "r²SCAN", "program": "dft", "known_error": "In our tests on 21 metals, its reflectance near 633 nm missed the measured one by 4 percentage points in the median, but by 19 to 28 in copper, TiN and AuAl₂, and in an earlier test by 38 in VN."}, "notes": ["The spectrum is that of independent particles, without local fields or spin–orbit coupling. The free electrons' damping isn't calculated, but taken as 0.1 eV. The transitions between bands are smeared by 0.1 eV, and their lifetimes, which would smooth peaks and dips, are left out.", "A reflectance is a flat surface's at normal incidence, and the colour is that of its mirror reflection in daylight. They and ε are means over polarisations. The film is free-standing and has that mean ε, and the sunlight is AM1.5G. The sphere is far smaller than the wavelength, and a value for a range is a mean over photon energy.", "The lowest plasmon is taken as the first energy at which ε₁ rises through zero with an ε₂ under 2, or under 5 if that zero is sharp. The strongest peak of energy loss can lie far higher. Over 8 eV ε₁ often grazes zero, so the plasmon can be many eV wide, and another zero could have counted. Its energy hasn't been tested against measurement."], "structure": {"cell": {"a": 6.668, "c": 5.364}, "sites": [["Zr", "8m", 0.1588, 0.3478, 0], ["Ga", "2a", 0, 0, 0.25], ["Si", "2c", 0.5, 0.5, 0.25]], "relaxed_in": "r²SCAN", "starting_structure": "a calculated one from the Alexandria database"}, "values": {"unscreened_plasma_energy_of_free_electrons_eV": 3.64, "least_unscreened_plasma_energy_over_polarisations_eV": 3.24, "polarisation_of_plasmon_and_onset": "along c", "lowest_plasmon_eV": 17.09, "interband_onset_eV": null, "reflectance_percent": {"450 nm": 49, "550 nm": 49, "633 nm": 51, "650 nm": 50}, "permittivity_at_633_nm": {"ε1": 2.4, "ε2": 18}, "interband_ε2": {"0.5 eV": 57, "0.75 eV": 39, "1 eV": 33, "1.25 eV": 24, "1.5 eV": 20, "2 eV": 17, "3 eV": 13, "5 eV": 8.9}, "colour_CIELAB": {"L*": 76, "a*": 0, "b*": 1, "C*": 1}, "sunlight_absorbed_by_an_opaque_piece_percent": 44, "daylight_through_a_10_nm_film_percent": 26, "width_of_hyperbolic_range_eV": 0.0, "absorption_of_a_small_sphere_in_water_um2_per_um3": {"400 to 700 nm": 16, "700 to 1350 nm": 5.8}, "mean_interband_ε2_from_800_to_2500_nm": 33}, "ground_state": {"method": "r²SCAN", "program": "dft", "energy_above_hull_meV_per_atom": 1, "magnetic_order": "none"}, "notes_on_the_results": {"notes": ["The free electrons' plasma energy is 3.64 eV (3.2 across c and 4.3 along c). The plasmon is given for light polarised along c, where the crystal conducts best. That polarisation's ε₁ first rises through zero at 2.90 eV, but with an ε₂ of 9.9 that is too damped to count as a plasmon. The lowest zero that is sharp, or has little loss, is the plasmon at 17.09 eV.", "Up to 8 eV, the mean ε₂ of the transitions between bands has a local peak of 11 at 5.8 eV. For light polarised along c, the ε₂ of the transitions between bands is already over 1 at 0.3 eV, the lowest energy that is looked at, so no onset is given. A clear window, in which it stays under 1 just above the plasmon, is looked for only where the plasmon lies under 5 eV.", "At 633 nm, by axis, ε is 5.3 + 19i across c and −3.3 + 16i along c. Depending on the polarisation, it reflects 49% across c and 54% along c, a contrast of 5 points.", "The absorption of a small sphere of it in water has no strong, clear peak between 0.5 and 5 eV, but rises to 42 μm² per μm³ by 5 eV. The sphere's plasmon needs ε₁ near −3.5 and a small ε₂.", "From 0.95 eV to 2.83 eV, ε₁ is negative for one polarisation and positive for another, and that is the widest of several such stretches. But to count as hyperbolic it has to be larger in size than ε₂ in both, and no such range is 0.05 eV wide. Within that stretch it comes nearest at 2.04 eV, where ε is 5.4 + 19i across c and −3.6 + 14i along c."]}, "run_times": {"this_property": ["r²SCAN single point with independent-particle optics (12 atoms, 250 k-points, 175 bands, k·p interpolation between the k-points): 1.9 min on 4 vCPUs (AMD EPYC)."]}}